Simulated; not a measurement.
{"formula": "InSe", "space_group": "R3m", "property": "cell", "units": {"volume": "Å³ per atom", "a": "Å", "c": "Å"}, "notes": ["A calculated cell leaves out zero-point and thermal expansion, unless its method names them.", "The starting structure is a calculated one from the Materials Project, with 4 atoms in the primitive cell.", "A method without structure_from relaxed the crystal itself. Its time sums all of its runs on this crystal, with any search of magnetic orders. A method with structure_from starts from that ground state, whose runs its time leaves out, and so does one with relaxed_again_from, which then relaxes the crystal by its own method. Runs on elements and free atoms, which many crystals share, are mostly left out too. Machines differ, so like runs' times can differ severalfold. K-points are counted before symmetry."], "notes_on_several_methods": [{"methods": ["MACE-MPA-0 (a learned potential that was trained on PBE), at its own relaxed structure and not DFT's", "PET-MAD (a learned potential that was trained on r²SCAN), at its own relaxed structure and not DFT's", "PET-OMat (a learned potential that was trained on PBE), at its own relaxed structure and not DFT's", "PET-OMATPES (a learned potential that was trained on r²SCAN), at its own relaxed structure and not DFT's"], "note": "If its parts are held together only weakly, the volume can be far off, since the energy then changes little with the gaps between them and no potential has dispersion."}], "caution": "Some of these results are doubtful; see the notes after them.", "calculated": {"learned potentials": [{"method": "MACE-MPA-0 (a learned potential that was trained on PBE), at its own relaxed structure and not DFT's", "program": "UPET 0.3.1; MACE 0.3.16; ASE 3.30", "calculation": "a look by learned potentials", "values": {"volume": 33.38}, "vCPU_hours": 0.68, "longest_run": "The learned potentials MACE-MPA-0, PET-MAD, PET-OMat and PET-OMATPES, relaxation in each (28 atoms): 45 s on 4 vCPUs (AMD EPYC)", "time_is_shared_with": ["PET-MAD", "PET-OMATPES", "PET-OMat"]}, {"method": "PET-MAD (a learned potential that was trained on r²SCAN), at its own relaxed structure and not DFT's", "program": "UPET 0.3.1; MACE 0.3.16; ASE 3.30", "calculation": "a look by learned potentials", "values": {"volume": 30.2}, "vCPU_hours": 0.68, "longest_run": "The learned potentials MACE-MPA-0, PET-MAD, PET-OMat and PET-OMATPES, relaxation in each (28 atoms): 45 s on 4 vCPUs (AMD EPYC)", "time_is_shared_with": ["PET-OMATPES", "PET-OMat", "MACE-MPA-0"]}, {"method": "PET-OMat (a learned potential that was trained on PBE), at its own relaxed structure and not DFT's", "program": "UPET 0.3.1; MACE 0.3.16; ASE 3.30", "calculation": "a look by learned potentials", "values": {"volume": 32.95}, "vCPU_hours": 0.68, "longest_run": "The learned potentials MACE-MPA-0, PET-MAD, PET-OMat and PET-OMATPES, relaxation in each (28 atoms): 45 s on 4 vCPUs (AMD EPYC)", "time_is_shared_with": ["PET-MAD", "PET-OMATPES", "MACE-MPA-0"]}, {"method": "PET-OMATPES (a learned potential that was trained on r²SCAN), at its own relaxed structure and not DFT's", "program": "UPET 0.3.1; MACE 0.3.16; ASE 3.30", "calculation": "a look by learned potentials", "values": {"volume": 30.98}, "vCPU_hours": 0.68, "longest_run": "The learned potentials MACE-MPA-0, PET-MAD, PET-OMat and PET-OMATPES, relaxation in each (28 atoms): 45 s on 4 vCPUs (AMD EPYC)", "time_is_shared_with": ["PET-MAD", "PET-OMat", "MACE-MPA-0"]}], "the local density approximation": [{"method": "LDA", "program": "our DFT code", "values": {"volume": 27.78, "a": 3.973, "c": 24.388}, "vCPU_hours": 0.047, "longest_run": "Our DFT code, LDA single point with band energies (4 atoms, 242 k-points, bands at 152 k-points): 10 s on 4 vCPUs (AMD EPYC)"}], "GGAs": [{"method": "AM05", "program": "VASP 6.6.1", "caution": "Some of these results are doubtful; see the notes after them.", "values": {"volume": 46.12, "a": 4.021, "c": 39.522}}, {"method": "BLYP", "program": "our DFT code", "caution": "Some of these results are doubtful; see the notes after them.", "values": {"volume": 53.79, "a": 4.212, "c": 42.017}, "vCPU_hours": 0.06, "longest_run": "Our DFT code, BLYP relaxation (4 atoms, 100 k-points, 30 steps): 27 s on 4 vCPUs (AMD EPYC)"}, {"method": "PBE", "program": "VASP 6.6.1", "values": {"volume": 33.79, "a": 4.088, "c": 28.018}}, {"method": "PBE", "program": "our DFT code", "values": {"volume": 33.61, "a": 4.087, "c": 27.873}, "vCPU_hours": 0.097, "longest_run": "Our DFT code, PBE relaxation (4 atoms, 100 k-points, 10 steps): 22 s on 4 vCPUs (Intel Xeon)"}, {"method": "PBEsol", "program": "our DFT code", "values": {"volume": 29.33, "a": 4.008, "c": 25.295}, "vCPU_hours": 0.043, "longest_run": "Our DFT code, PBEsol relaxation (4 atoms, 392 k-points, 6 steps): 14 s on 4 vCPUs (AMD EPYC)"}, {"method": "PBEsol", "program": "VASP 6.6.1", "values": {"volume": 29.34, "a": 4.009, "c": 25.294}}, {"method": "revPBE", "program": "our DFT code", "caution": "Some of these results are doubtful; see the notes after them.", "values": {"volume": 41.76, "a": 4.132, "c": 33.887}, "vCPU_hours": 0.039, "longest_run": "Our DFT code, revPBE relaxation (4 atoms, 100 k-points, 16 steps): 12 s on 4 vCPUs (AMD EPYC)"}, {"method": "RPBE", "program": "our DFT code", "caution": "Some of these results are doubtful; see the notes after them.", "values": {"volume": 39.03, "a": 4.15, "c": 31.398}, "vCPU_hours": 0.04, "longest_run": "Our DFT code, RPBE relaxation (4 atoms, 100 k-points, 11 steps): 9 s on 4 vCPUs (AMD EPYC)"}], "GGAs with dispersion forces": [{"method": "BEEF-vdW", "program": "VASP 6.6.1", "values": {"volume": 33.11, "a": 4.128, "c": 26.924}}, {"method": "optB86b-vdW", "program": "VASP 6.6.1", "values": {"volume": 29.69, "a": 4.046, "c": 25.135}}, {"method": "optB88-vdW", "program": "VASP 6.6.1", "values": {"volume": 30.33, "a": 4.082, "c": 25.224}}, {"method": "PBE+D3", "program": "our DFT code", "values": {"volume": 29.29, "a": 4.036, "c": 24.909}, "vCPU_hours": 0.11, "longest_run": "Our DFT code, PBE+D3 relaxation (4 atoms, 392 k-points, 5 steps): 22 s on 4 vCPUs (Intel Xeon)"}, {"method": "rev-vdW-DF2", "program": "VASP 6.6.1", "values": {"volume": 29.83, "a": 4.056, "c": 25.126}}, {"method": "revPBE+D3", "program": "our DFT code", "values": {"volume": 28.68, "a": 4.022, "c": 24.565}, "vCPU_hours": 0.042, "longest_run": "Our DFT code, revPBE+D3 relaxation (4 atoms, 392 k-points, 4 steps): 10 s on 4 vCPUs (AMD EPYC)"}, {"method": "rVV10", "program": "VASP 6.6.1", "values": {"volume": 30.77, "a": 4.125, "c": 25.059}}, {"method": "vdW-DF-cx", "program": "VASP 6.6.1", "values": {"volume": 29.12, "a": 4.018, "c": 25.003}}, {"method": "vdW-DF2", "program": "VASP 6.6.1", "values": {"volume": 33.79, "a": 4.253, "c": 25.885}}, {"method": "vdW-DF3-opt2", "program": "VASP 6.6.1", "values": {"volume": 29.52, "a": 4.048, "c": 24.967}}], "meta-GGAs": [{"method": "LAK", "program": "VASP 6.6.1", "values": {"volume": 32.01, "a": 4.139, "c": 25.885}}, {"method": "MS2", "program": "VASP 6.6.1", "values": {"volume": 30.74, "a": 4.019, "c": 26.37}}, {"method": "revTPSS", "program": "VASP 6.6.1", "caution": "Some of these results are doubtful; see the notes after them.", "values": {"volume": 36.22, "a": 4.012, "c": 31.186}}, {"method": "r²SCAN", "program": "our DFT code", "values": {"volume": 30.77, "a": 4.044, "c": 26.068}, "vCPU_hours": 0.033, "longest_run": "Our DFT code, r²SCAN single point with band energies (4 atoms, 242 k-points, bands at 104 k-points): 8 s on 4 vCPUs (AMD EPYC)"}, {"method": "r²SCAN", "program": "VASP 6.6.1", "values": {"volume": 30.79, "a": 4.043, "c": 26.097}}, {"method": "r²SCAN", "program": "ABINIT 10.8.3", "values": {"volume": 30.74, "a": 4.04, "c": 26.099}}, {"method": "r²SCAN+D3", "program": "our DFT code", "values": {"volume": 29.55, "a": 4.022, "c": 25.306}, "vCPU_hours": 0.047, "longest_run": "Our DFT code, r²SCAN+D3 relaxation (4 atoms, 392 k-points, 4 steps): 14 s on 4 vCPUs (AMD EPYC)"}, {"method": "r²SCAN+D4", "program": "our DFT code", "values": {"volume": 29.82, "a": 4.029, "c": 25.462}, "vCPU_hours": 0.097, "longest_run": "Our DFT code, r²SCAN+D4 single point with band energies (4 atoms, 242 k-points, bands at 150 k-points): 25 s on 4 vCPUs (Intel Xeon)"}, {"method": "r²SCAN+rVV10", "program": "our DFT code", "values": {"volume": 29.43, "a": 4.019, "c": 25.252}, "vCPU_hours": 0.079, "longest_run": "Our DFT code, r²SCAN+rVV10 relaxation (4 atoms, 392 k-points, 5 steps): 20 s on 4 vCPUs (Intel Xeon)"}, {"method": "SCAN", "program": "VASP 6.6.1", "values": {"volume": 30.24, "a": 4.034, "c": 25.751}}], "hybrid functionals": [{"method": "B3LYP", "program": "our DFT code", "caution": "Some of these results are doubtful; see the notes after them.", "values": {"volume": 48.55, "a": 4.139, "c": 39.268}, "vCPU_hours": 0.97, "longest_run": "Our DFT code, B3LYP relaxation (4 atoms, 81 k-points, 21 steps): 3.0 min on 16 vCPUs (AMD EPYC)"}, {"method": "HSE06", "program": "our DFT code", "values": {"volume": 32.27, "a": 4.043, "c": 27.361}, "vCPU_hours": 0.2, "longest_run": "Our DFT code, HSE06 relaxation (4 atoms, 81 k-points, 7 steps): 21 s on 16 vCPUs (AMD EPYC)"}, {"method": "HSE06", "program": "VASP 6.6.1", "values": {"volume": 32.39, "a": 4.04, "c": 27.498}}, {"method": "HSE06+D3", "program": "our DFT code", "values": {"volume": 28.11, "a": 3.983, "c": 24.555}, "vCPU_hours": 0.33, "longest_run": "Our DFT code, HSE06+D3 relaxation (4 atoms, 100 k-points, 7 steps): 37 s on 16 vCPUs (Intel Xeon)"}, {"method": "HSEsol", "program": "our DFT code", "values": {"volume": 29.37, "a": 3.995, "c": 25.5}, "vCPU_hours": 0.81, "longest_run": "Our DFT code, HSEsol relaxation (4 atoms, 81 k-points, 8 steps): 2.5 min on 16 vCPUs (AMD EPYC)"}, {"method": "PBE0", "program": "our DFT code", "values": {"volume": 32.31, "a": 4.037, "c": 27.464}, "vCPU_hours": 0.25, "longest_run": "Our DFT code, PBE0 relaxation (4 atoms, 81 k-points, 8 steps): 25 s on 16 vCPUs (AMD EPYC)"}, {"method": "r²SCAN0", "program": "our DFT code", "values": {"volume": 30.35, "a": 4.022, "c": 26.001}, "vCPU_hours": 0.29, "longest_run": "Our DFT code, r²SCAN0 relaxation (4 atoms, 81 k-points, 6 steps): 30 s on 16 vCPUs (AMD EPYC)"}, {"method": "r²SCANh", "program": "our DFT code", "values": {"volume": 30.59, "a": 4.035, "c": 26.033}, "vCPU_hours": 0.23, "longest_run": "Our DFT code, r²SCANh relaxation (4 atoms, 81 k-points, 5 steps): 21 s on 16 vCPUs (AMD EPYC)"}]}, "without_a_value": [{"methods": ["r²SCAN-L in VASP"], "why": "Our set-up doesn't run it."}, {"methods": ["OFR2 in VASP"], "why": "Our set-up doesn't run it."}], "notes_on_the_results": {"notes_on_several_methods": [{"methods": ["AM05", "BLYP", "revPBE", "RPBE", "revTPSS", "B3LYP"], "note": "Its relaxation moved far from the starting structure, so its bonding may differ from the real crystal's."}, {"methods": ["AM05", "BLYP", "revPBE", "RPBE", "B3LYP"], "note": "Its layers, chains or molecules are all but unbound in this functional, so its volume probably depends on where the relaxation stopped."}]}}